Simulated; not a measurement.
{"material": "amorphous In₈₇Hf₁₃ oxide", "family": "amorphous oxide semiconductors", "design": {"base": "In", "second": "Hf", "second_percent": 13, "third": null, "third_percent": 0, "fourth": null, "fourth_percent": 0}, "nominal_atomic_percent": {"Hf": 5.07, "In": 33.92, "O": 61.01}, "method": "One cell of this glass, which learned potentials quenched from the melt and DFT then relaxed. One cell's values scatter about the glass's. Springs kept the hot anions from pairing. So fast a quench leaves more disorder than a real glass has, and the composition may really crystallise or unmix. VASP then calculated the cells in r²SCAN+rVV10 at one k-point, without spin. A cell counts as relaxed if no force is over 0.15 eV/Å. A learned potential proposes how the ions follow a strain or a field, and directions in which it slides are pinned. That can leave one cell's modulus a fifth too high. The moduli are Voigt's averages, an upper bound. Neighbours are counted within 1.32 times the cation's usual distance to its three nearest anions, and their means are over the cations. The mean bond length averages each kind of bond's median. The formation energy is from the elements' crystals and molecules, whose runs had their own cutoff and k-meshes, with no correction. The electrons' responses are plain r²SCAN's. ε∞ is from our DFT code, by perturbation theory on a 3×3×3 mesh, with the cells as VASP had relaxed them. The ions' part of κ is VASP's, with Born charges from a finite field at one k-point. The spectrum is VASP's, of independent electrons on a 3×3×3 mesh, with the empty bands raised by HSE06's shift. Tauc's line is fitted where α is 30,000 to 200,000 per cm, and no gap is given where it ends well below the cells' lowest transitions. The index is at 633 nm, from our DFT code's ε∞, with that spectrum's dispersion.", "check_against_measurements": {"summary": "Against measurements on dense films and bulk glasses of oxides and oxynitrides, this method's mean error, and its root-mean-square error in a change, were: density 1% low and 5% (45 cases); Young's modulus 18% low and 21% (29 cases); index 1% high and 3% (34 cases); dielectric constant κ 3% low and 37% (76 cases); Tauc gap 13% low and 23% (31 cases, and 1 with no value). Over amorphous materials of all sorts, they were 1% high and 2% for 50 bond lengths, and 1% high and 13% for 53 coordination numbers. No formation energy or thermal conductivity was compared. Those cases had ε∞ from VASP's finite field at one k-point, so the index and κ with our DFT code's ε∞ haven't been compared with measurements.", "properties": {"density": {"bar": "met", "least_change_taken_as_resolved": "12%"}, "Young's modulus": {"bar": "missed, with an error in a change of 21% (23% among films), against a bar of 11% and 64% for predicting no change", "least_change_taken_as_resolved": "26%"}, "refractive index": {"bar": "missed, with an error in a change of 4.1% among films, against a bar of 3.5% and 19% for predicting no change", "least_change_taken_as_resolved": "7%"}, "dielectric constant κ": {"bar": "missed, with an error in a change of 37% (45% among films), against a bar of 15% and 90% for predicting no change", "least_change_taken_as_resolved": "57%"}, "mean bond length": {"bar": "missed, with an error in a change of 2.7% among films, against a bar of 2% and 22% for predicting no change", "least_change_taken_as_resolved": "4%"}, "mean coordination number": {"bar": "missed, with an error in a change of 13% (15% among films), against a bar of 10% and 69% for predicting no change", "least_change_taken_as_resolved": "17%"}}}, "atoms_in_the_cell": {"Hf": 5, "In": 34, "O": 61}, "density_g_per_cm3": 7.382, "youngs_modulus_gpa": 132.724, "mean_coordination": 5.821, "mean_bond_length_angstrom": 2.149, "formation_energy_ev_per_atom": -2.074, "static_dielectric_constant": 17.597, "refractive_index": 2.169, "bulk_modulus_gpa": 125.151, "shear_modulus_gpa": 50.151, "electronic_dielectric_constant": 4.48, "hse06_gap_between_levels_at_gamma_ev": 2.562, "failures": [], "structure_from_the_learned_potential": {"cubic_cell_side_angstrom": 10.928, "positions_angstrom": {"Hf": [[1.193, 3.524, 5.853], [7.042, 6.832, 8.094], [8.416, 3.602, 7.921], [5.137, 2.035, 3.151], [10.214, 10.763, 0.407]], "In": [[7.735, 8.824, 10.836], [10.523, 3.294, 10.894], [5.023, 4.464, 9.311], [1.939, 1.586, 2.658], [7.442, 0.722, 8.61], [2.912, 6.624, 3.973], [4.508, 4.713, 1.747], [4.682, 1.332, 10.611], [8.15, 4.593, 3.02], [2.016, 2.237, 9.224], [2.356, 0.266, 6.013], [0.786, 4.817, 2.585], [8.659, 5.727, 10.856], [9.257, 6.08, 5.598], [10.678, 0.635, 7.971], [4.55, 7.825, 10.67], [5.257, 9.508, 7.771], [0.675, 8.337, 5.394], [9.968, 7.425, 2.511], [5.888, 5.127, 5.414], [3.334, 6.653, 7.562], [7.5, 1.486, 5.525], [10.305, 8.204, 8.406], [4.601, 2.695, 6.786], [9.892, 1.663, 3.396], [2.24, 9.401, 2.538], [7.281, 2.542, 0.714], [2.223, 9.847, 9.777], [8.423, 9.34, 5.64], [7.534, 10.433, 2.629], [4.885, 9.851, 4.395], [6.224, 7.335, 2.782], [1.778, 6.314, 10.896], [0.436, 5.184, 8.206]], "O": [[4.036, 2.587, 8.804], [7.028, 5.192, 9.381], [4.814, 4.832, 7.191], [4.802, 5.781, 3.719], [0.828, 10.869, 1.813], [5.939, 1.083, 1.402], [7.087, 10.488, 6.839], [8.476, 2.895, 4.26], [0.736, 2.507, 7.629], [2.849, 2.261, 5.839], [0.163, 9.599, 9.908], [8.843, 1.032, 1.609], [6.375, 9.11, 1.414], [1.044, 6.999, 9.113], [9.998, 5.437, 3.62], [10.784, 6.018, 0.944], [3.5, 2.935, 2.393], [2.646, 7.581, 5.839], [5.506, 3.052, 4.902], [8.37, 7.772, 7.026], [8.818, 0.085, 4.35], [4.329, 10.583, 6.226], [6.657, 2.463, 7.266], [5.39, 6.45, 1.03], [6.345, 3.605, 2.424], [5.59, 0.055, 9.287], [3.998, 8.399, 3.231], [0.722, 2.008, 4.426], [2.711, 0.81, 10.699], [10.356, 9.747, 6.93], [7.903, 2.495, 9.665], [9.666, 4.54, 9.305], [3.702, 6.058, 9.646], [6.24, 8.208, 9.461], [8.087, 6.613, 1.753], [3.627, 0.394, 3.198], [1.122, 7.679, 3.209], [5.229, 3.387, 0.11], [3.601, 8.654, 8.792], [1.365, 4.116, 10.081], [1.535, 10.045, 4.583], [10.837, 1.404, 10.084], [10.125, 4.256, 6.554], [2.584, 5.635, 1.764], [8.806, 3.929, 1.054], [1.787, 4.829, 4.397], [2.68, 8.526, 0.521], [6.224, 0.576, 4.049], [1.85, 0.161, 8.05], [9.652, 8.038, 4.528], [8.594, 10.524, 9.981], [8.752, 7.399, 9.616], [7.627, 5.165, 6.854], [6.795, 8.904, 4.134], [10.845, 6.87, 6.785], [8.995, 1.654, 7.286], [7.402, 6.037, 4.349], [0.352, 2.861, 1.914], [5.439, 7.431, 7.028], [2.146, 4.82, 7.133], [9.291, 9.208, 1.474]]}}, "structure_relaxed_by_dft": {"cubic_cell_side_angstrom": 10.91, "positions_angstrom": {"Hf": [[1.18, 3.518, 5.841], [7.028, 6.814, 8.074], [8.42, 3.592, 7.893], [5.123, 2.038, 3.165], [10.196, 10.74, 0.403]], "In": [[7.714, 8.806, 10.804], [10.495, 3.282, 10.866], [5.018, 4.46, 9.312], [1.933, 1.58, 2.629], [7.43, 0.724, 8.595], [2.905, 6.603, 3.963], [4.503, 4.699, 1.744], [4.678, 1.323, 10.61], [8.131, 4.59, 3.019], [2.012, 2.231, 9.219], [2.329, 0.285, 5.994], [0.776, 4.815, 2.57], [8.643, 5.719, 10.839], [9.248, 6.074, 5.581], [10.653, 0.632, 7.96], [4.556, 7.82, 10.674], [5.242, 9.495, 7.756], [0.674, 8.326, 5.387], [9.943, 7.425, 2.506], [5.875, 5.13, 5.413], [3.315, 6.643, 7.56], [7.484, 1.488, 5.518], [10.289, 8.189, 8.389], [4.594, 2.691, 6.796], [9.878, 1.657, 3.388], [2.235, 9.376, 2.53], [7.282, 2.537, 0.712], [2.221, 9.828, 9.759], [8.404, 9.331, 5.617], [7.488, 10.432, 2.598], [4.867, 9.832, 4.399], [6.209, 7.32, 2.776], [1.783, 6.307, 10.873], [0.442, 5.177, 8.194]], "O": [[4.028, 2.575, 8.808], [7.024, 5.176, 9.368], [4.81, 4.832, 7.195], [4.792, 5.758, 3.714], [0.817, 10.841, 1.806], [5.947, 1.067, 1.424], [7.066, 10.474, 6.824], [8.467, 2.892, 4.259], [0.726, 2.509, 7.624], [2.848, 2.272, 5.84], [0.164, 9.561, 9.9], [8.834, 1.041, 1.587], [6.323, 9.087, 1.382], [1.073, 6.997, 9.078], [9.977, 5.433, 3.61], [10.761, 6.029, 0.927], [3.491, 2.927, 2.372], [2.638, 7.564, 5.828], [5.501, 3.05, 4.912], [8.355, 7.767, 7.01], [8.797, 0.087, 4.323], [4.304, 10.579, 6.225], [6.648, 2.472, 7.284], [5.399, 6.418, 1.022], [6.338, 3.594, 2.431], [5.59, 0.045, 9.289], [3.992, 8.374, 3.227], [0.728, 1.988, 4.428], [2.705, 0.804, 10.708], [10.344, 9.733, 6.908], [7.948, 2.479, 9.657], [9.651, 4.536, 9.281], [3.702, 6.05, 9.649], [6.225, 8.181, 9.435], [8.068, 6.613, 1.749], [3.621, 0.399, 3.205], [1.113, 7.66, 3.201], [5.248, 3.365, 0.115], [3.597, 8.638, 8.774], [1.365, 4.113, 10.077], [1.528, 10.026, 4.565], [10.829, 1.391, 10.068], [10.105, 4.244, 6.531], [2.582, 5.625, 1.763], [8.798, 3.931, 1.059], [1.771, 4.819, 4.388], [2.676, 8.509, 0.525], [6.202, 0.577, 4.059], [1.845, 0.16, 8.043], [9.637, 8.03, 4.518], [8.591, 10.49, 9.935], [8.732, 7.379, 9.583], [7.621, 5.153, 6.839], [6.782, 8.895, 4.113], [10.837, 6.857, 6.77], [8.984, 1.652, 7.249], [7.386, 6.043, 4.343], [0.341, 2.852, 1.912], [5.428, 7.42, 7.003], [2.149, 4.811, 7.119], [9.247, 9.203, 1.471]]}}, "run_times": ["r²SCAN response to a field in our DFT code, 4 runs (100 atoms): 32 to 35 s each on one H100."]}